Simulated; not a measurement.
{"formula": "AgGaS2", "space_group": "I-42d", "property": "each d shell's own U and V, and the gap and moments with them", "method": {"name": "linear response for U and V, starting from the crystal as relaxed in r²SCAN", "program": "dft", "settings": {"element": "Ag"}, "run_in": "PBEsol+U+V", "as_run": ["Linear response in the DFT code, in PBEsol, gives this crystal no U. Ag has a full d shell, with every orbital at least 98% filled, and a full shell barely responds to a shift of its levels, so that a U from it would mean nothing."], "in_general": "U, the repulsion within a d shell, and V, that with the ligands' p shells, come from their occupations' response to shifted levels, self-consistently in PBEsol, on the ground state's structure and magnetic order. A U belongs to its functional and orbitals, here the 2+ ions'. Gaps missed measured ones by 0.7 eV on average. A 3d oxide's valence top can be falsely O p, as in LiCoO₂. The DFT code calculates the states, their responses and each U and V. Our own scripts take means, gaps and orbitals' shares from its outputs, and the middle of any V that it gives only as a range."}, "values": {"mean_U_by_linear_response_in_eV": null, "mean_V_to_the_ligands_by_linear_response_in_eV": null, "band_gap_by_PBEsol+U+V_in_eV": null, "largest_moment_of_an_atom_by_PBEsol+U+V_in_μB": null, "d_share_of_the_valence-band_top_by_PBEsol+U+V_in_%": null}, "structure": {"cell": {"a": 5.758, "c": 10.384}, "sites": [["Ag", "4a", 0, 0, 0], ["Ga", "4b", 0, 0, 0.5], ["S", "8d", 0.2894, 0.25, 0.125]], "relaxed_in": "r²SCAN", "starting_structure": "a measured one from the Crystallography Open Database"}, "notes_on_the_results": {"notes": ["Linear response in the DFT code, in PBEsol, gives this crystal no U. Ag has a full d shell, with every orbital at least 98% filled, and a full shell barely responds to a shift of its levels, so that a U from it would mean nothing."]}, "run_times": {"this_calculation": ["PBEsol+U+V ground state (8 atoms, 2×2×2 k-mesh): 6 s on 4 vCPUs (Intel Xeon)."]}}